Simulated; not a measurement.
{"formula": "AuSn2SeS3", "space_group": "R-3m", "property": "effective masses", "method": {"name": "r²SCAN+rVV10 without spin–orbit coupling or phonons, as the bare bands' conductivity masses, averaged over each edge's carriers at 300 K", "program": "The DFT code and BoltzTraP2 26.3.1", "known_error": "Our tests don't cover masses that fail their checks, or that are from a gap under 0.1 eV."}, "caution": "Some of these results are doubtful; see the notes after them.", "structure": {"cell": {"a": 7.669, "c": 20.744}, "sites": [["Au", "6c", 0, 0, 0.4275], ["Sn", "3a", 0, 0, 0], ["Sn", "9d", 0.5, 0, 0.5], ["Se", "6c", 0, 0, 0.2448], ["S", "18h", 0.1551, 0.8449, 0.0966]], "relaxed_in": "r²SCAN+rVV10", "starting_structure": "a calculated one from the Alexandria database"}, "values": {"electron_mass_mₑ": null, "hole_mass_mₑ": null}, "ground_state": {"method": "r²SCAN+rVV10", "program": "dft", "energy_above_hull_meV_per_atom": 98, "magnetic_order": "none"}, "notes_on_the_results": {"notes": ["Carrier masses, by BoltzTraP2 on the DFT code's bands in r²SCAN+rVV10 without spin–orbit coupling, whose gap is 0.07 eV. They are averaged over the carriers in all of a band edge's valleys at 300 K, with one relaxation time. Below, k is in the reciprocal axes of the conventional cell. The figures in these notes are only a guide, and aren't given as values.", "Electrons, whose edge lies at Γ: 0.15 mₑ in the ab plane and 0.28 along c, with a harmonic mean of 0.17. Their density-of-states mass, with all bands and valleys, is 0.17 mₑ. At the edge's own wavevector, the next band lies 0.71 eV higher. Among the states within 0.1 eV of the edge, that vertical distance falls to about 0.61 eV.", "Holes, whose edge lies at a point near k = (0.26, 0.47, 0.44): 1.60 mₑ in the ab plane and 1.95 along c, with a harmonic mean of 1.70. Their density-of-states mass, with all bands and valleys, is 5.50 mₑ. At the edge's own wavevector, the next band lies 1.07 eV lower. Among the states within 0.1 eV of the edge, that vertical distance falls to about 0.51 eV.", "With a gap under 0.1 eV the masses are unsure, since a slight error in the levels could close it, or change a light mass greatly.", "The remaining notes are on the crystal's structure and ground state.", "In r²SCAN+rVV10, a gap as narrow as this crystal's is often half the real one, or less."]}, "run_times": {"this_property": ["r²SCAN+rVV10 single point with band energies, 6 runs (14 atoms, 5×5×5 k-mesh): from 10 s (bands at 28 k-points) to 28 s (bands at 260 k-points) on 16 vCPUs (AMD EPYC), summing to 1.9 min.", "r²SCAN+rVV10 single point with band energies (14 atoms, 5×5×5 k-mesh, bands at 1 k-point): 15 s on 4 vCPUs (AMD EPYC).", "BoltzTraP2, band interpolation and Boltzmann transport (14 atoms, 2 bands, 467 irreducible k-points): 15 s on 4 vCPUs (Intel Xeon).", "Together these used 32 vCPU-minutes."]}}